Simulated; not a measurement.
{"formula": "Ag2RhF5", "space_group": "Cmcm", "property": "surface energy and band edges", "of": {"face": "(0 2 1)", "termination": "F, with Ag at 0.38 Å beneath it as cut"}, "method": {"name": "r²SCAN on a slab", "program": "dft"}, "notes": ["The slab is bare and stoichiometric. A learned potential (PET-OMat) chose its cut and starting positions, from which r²SCAN relaxed it.", "The remaining notes are on the crystal's structure and ground state.", "r²SCAN puts Cu's and Ag's filled d levels too high, so such a compound's gap is typically 1 to 2 eV too narrow, and can close."], "caution": "Some of these results are doubtful; see the notes after them.", "values": {"surface_energy_J_per_m2": null, "ionisation_energy_eV": null, "electron_affinity_eV": null}, "structure": {"cell": {"a": 3.992, "b": 12.579, "c": 10.176}, "sites": [["Ag", "8f", 0, 0.1298, 0.1046], ["Rh", "4c", 0, 0.838, 0.25], ["F", "4c", 0, 0.3182, 0.25], ["F", "8f", 0, 0.0522, 0.6137], ["F", "8f", 0, 0.2732, 0.6113]], "relaxed_in": "r²SCAN", "starting_structure": "a calculated one from the Alexandria database", "slab": {"atoms": 32, "thickness_A": 10.7, "surface_cell": {"a": 3.99, "b": 12.13, "gamma": 80.5}}}, "ground_state": {"method": "r²SCAN", "program": "dft", "energy_above_hull_meV_per_atom": 61, "magnetic_order": "none"}, "notes_on_the_results": {"notes": ["More than 3.5 Å below the face, neighbouring atoms move 0.7 Å against each other as the slab relaxes, so it may no longer be a piece of this crystal. So its figures are unreliable, and none is given as a value.", "The cut breaks 12.6 Ag–F (2.29 to 2.34 Å) bonds per nm², besides 4.2 Ag–F (2.79 Å) contacts, for the two new faces together."], "on_the_method": {"known_error": "None applies, since it gives no value."}}, "run_times": {"this_property": ["The learned potential PET-OMat, first guess at the structure, which DFT may not use (16 atoms): 7 s on 4 vCPUs (Intel Xeon).", "The learned potential PET-OMat, screening and relaxations of candidate slabs, 3 runs (at most 128 atoms): from 4.0 min (1 face) to 14 min (15 faces) on 16 vCPUs (AMD EPYC), summing to 24 min.", "r²SCAN relaxation in a fixed cell, 5 runs (cell with vacuum): from 16 s (32 atoms, 18 k-points, 6 steps) to 54 s (48 atoms, 36 k-points, 6 steps) on 16 vCPUs, summing to 2.9 min.", "r²SCAN single point, 6 runs: from 12 s (16 atoms, 256 k-points) to 56 s (32 atoms, 24 k-points, cell with vacuum) on 16 vCPUs, summing to 2.6 min.", "r²SCAN single point, 4 runs: from 20 s (16 atoms, 144 k-points) to 23 s (32 atoms, 15 k-points, cell with vacuum) on 4 vCPUs (AMD EPYC), summing to 84 s.", "r²SCAN single point with band energies, 2 runs (48 atoms, cell with vacuum): 41 s (24 k-points, bands at 21 k-points) and 44 s (64 k-points, bands at 32 k-points) on 16 vCPUs (AMD EPYC).", "r²SCAN single point with band energies, 2 runs (16 atoms, bands at 1 k-point): 11 s (81 k-points) and 17 s (96 k-points) on 4 vCPUs (AMD EPYC).", "HSE06 single point with band energies (16 atoms, 81 k-points, bands at 3 k-points): 20 s on 16 vCPUs (AMD EPYC).", "HSE06 single point, 2 runs (32 atoms, cell with vacuum): 58 s (10 k-points) and 84 s (15 k-points) on 16 vCPUs.", "Together these used 9.2 vCPU-hours.", "These runs were for 3 cuts of its faces together."]}}